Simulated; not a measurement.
{"material": "amorphous Ta₀.₆Dy₀.₄O₂.₁ on 4H-SiC", "family": "amorphous insulators on GaN and silicon carbide", "design": {"channel": "4H-SiC", "host": "Ta", "guest": "Dy", "share": 0.4, "nitrogen": 0}, "what": "one periodic stack of amorphous Ta₀.₆Dy₀.₄O₂.₁ and 4H-SiC(0001), with two interfaces", "formula": "Dy12Ta18C120H24O75Si120", "method": "Quenched from the melt with the learned potential PET-MAD, and partly relaxed in r²SCAN (our DFT code) with the channel's inner planes held. The barriers use this stack's line-up, HSE06 edges for the channel, and dielectric-dependent PBE0 edges for the vibrating glass. The channel is two mirrored halves, whose backs are capped with hydrogen and face each other across a gap.", "check_against_measurements": {"summary": "Barriers for holes were compared with 18 photoemission values from three groups, mostly of simple oxides on GaN. A change of insulator within one group's values was 0.63 eV off, against 1.03 eV for predicting no change, but among the metal oxides alone it was hardly better than predicting no change. Barriers for electrons failed the same check (1.6 eV off, no better than no change), and oxynitrides, the interface's own dipole and the other properties are unchecked.", "properties": {"barrier for holes": {"bar": "missed, with an error in a change of 0.63 eV, where 0.5 was allowed and predicting no change gives 1.03", "least_change_taken_as_resolved": "0.65 eV"}}, "failed": {"barrier for electrons": "an error in a change of 1.63 eV, against a bar of 0.50 and 1.60 for predicting no change"}}, "known_limit": "Against 12 measured cases on GaN and SiC, ten of this method's conduction edges were within about 0.8 eV, as often high as low. MgO's was about 3 eV too low, and that of an oxide of Al and Ti 1.5 eV too high. So a change in the barrier for electrons between insulators was no better than predicting none. Where our DFT code holds a lanthanide's 4f shell in the core, it uses pslibrary's PAW files with an added f projector. That projector was set by agreement with VASP, so a repeat in VASP isn't wholly independent.", "caveats": ["The learned potential treated Dy as Y. DFT has Dy with its 4f shell in the core, so the edges leave out any 4f levels.", "By our own rule, a cell is partly crystallised if its cations' strongest Bragg peak is over half a perfect crystal's. Glassy ones have 0.15 to 0.4 of it, and some lie between.", "The hybrid's gaps of these glasses can miss those of real films by about 2 eV either way. Silica's is 9.9 eV against a measured 8.9 (Afanas'ev and Stesmans, 2000), and MgO's barriers on GaN are 2.3 eV for holes and 0.1 for electrons, against a measured 1.2 and 2.8 (Supardan and colleagues, 2019)."], "quench_ps": 13.8, "partly_crystallised": false, "strongest_bragg_peak_of_the_cations": 0.262, "barriers_ev": {"electrons": 0.375, "holes": 2.444}, "r2scan_gap_at_one_k_point_ev": 2.599, "largest_force_left_ev_angstrom": 0.104, "structure_from_learned_potential": {"lattice_angstrom": [[9.228, 5.328, 0.0], [-9.228, 5.328, 0.0], [0.0, 0.0, 45.421]], "sites_fractional": [["Si", 0.9987, 0.5023, 0.6035], ["Si", 0.1642, 0.8358, 0.6025], ["Si", 0.9994, 0.0024, 0.6033], ["Si", 0.1682, 0.337, 0.603], ["Si", 0.3314, 0.667, 0.6029], ["Si", 0.3295, 0.1656, 0.6035], ["Si", 0.499, 0.502, 0.6033], ["Si", 0.6607, 0.8347, 0.6041], ["Si", 0.499, 0.0053, 0.6035], ["Si", 0.6627, 0.3346, 0.6026], ["Si", 0.831, 0.6691, 0.6043], ["Si", 0.8295, 0.1693, 0.6048], ["C", 0.1644, 0.6679, 0.5898], ["C", 0.3314, 0.0014, 0.5892], ["C", 0.1652, 0.1693, 0.5897], ["C", 0.332, 0.5022, 0.589], ["C", 0.4956, 0.8353, 0.5897], ["C", 0.4961, 0.3329, 0.5893], ["C", 0.6654, 0.6697, 0.5898], ["C", 0.8317, 0.0025, 0.5907], ["C", 0.666, 0.1692, 0.5893], ["C", 0.8325, 0.5017, 0.5901], ["C", 0.9979, 0.8356, 0.5893], ["C", 0.9989, 0.335, 0.5905], ["Si", 0.1662, 0.6668, 0.5479], ["Si", 0.3332, 0.0004, 0.5479], ["Si", 0.1665, 0.1672, 0.548], ["Si", 0.3333, 0.5004, 0.5478], ["Si", 0.4992, 0.8335, 0.5481], ["Si", 0.4991, 0.3329, 0.548], ["Si", 0.6666, 0.6674, 0.5484], ["Si", 0.833, 0.0004, 0.5486], ["Si", 0.6667, 0.1669, 0.548], ["Si", 0.8333, 0.5003, 0.5482], ["Si", 0.9993, 0.8337, 0.548], ["Si", 0.9994, 0.3334, 0.5483], ["C", 0.1667, 0.5, 0.5342], ["C", 0.3333, 0.8333, 0.5342], ["C", 0.1667, 1.0, 0.5342], ["C", 0.3333, 0.3333, 0.5342], ["C", 0.5, 0.6667, 0.5342], ["C", 0.5, 0.1667, 0.5342], ["C", 0.6667, 0.5, 0.5342], ["C", 0.8333, 0.8333, 0.5342], ["C", 0.6667, 1.0, 0.5342], ["C", 0.8333, 0.3333, 0.5342], ["C", 0.0, 0.6667, 0.5342], ["C", 0.0, 0.1667, 0.5342], ["Si", 0.1667, 0.5, 0.4925], ["Si", 0.3333, 0.8333, 0.4925], ["Si", 0.1667, 1.0, 0.4925], ["Si", 0.3333, 0.3333, 0.4925], ["Si", 0.5, 0.6667, 0.4925], ["Si", 0.5, 0.1667, 0.4925], ["Si", 0.6667, 0.5, 0.4925], ["Si", 0.8333, 0.8333, 0.4925], ["Si", 0.6667, 1.0, 0.4925], ["Si", 0.8333, 0.3333, 0.4925], ["Si", 0.0, 0.6667, 0.4925], ["Si", 0.0, 0.1667, 0.4925], ["C", 0.1667, 0.6667, 0.4786], ["C", 0.3333, 0.0, 0.4786], ["C", 0.1667, 0.1667, 0.4786], ["C", 0.3333, 0.5, 0.4786], ["C", 0.5, 0.8333, 0.4786], ["C", 0.5, 0.3333, 0.4786], ["C", 0.6667, 0.6667, 0.4786], ["C", 0.8333, 0.0, 0.4786], ["C", 0.6667, 0.1667, 0.4786], ["C", 0.8333, 0.5, 0.4786], ["C", 0.0, 0.8333, 0.4786], ["C", 0.0, 0.3333, 0.4786], ["Si", 0.1667, 0.6667, 0.437], ["Si", 0.3333, 0.0, 0.437], ["Si", 0.1667, 0.1667, 0.437], ["Si", 0.3333, 0.5, 0.437], ["Si", 0.5, 0.8333, 0.437], ["Si", 0.5, 0.3333, 0.437], ["Si", 0.6667, 0.6667, 0.437], ["Si", 0.8333, 0.0, 0.437], ["Si", 0.6667, 0.1667, 0.437], ["Si", 0.8333, 0.5, 0.437], ["Si", 0.0, 0.8333, 0.437], ["Si", 0.0, 0.3333, 0.437], ["C", 1.0, 0.5, 0.4233], ["C", 0.1667, 0.8333, 0.4233], ["C", 0.0, 0.0, 0.4233], ["C", 0.1667, 0.3333, 0.4233], ["C", 0.3333, 0.6667, 0.4233], ["C", 0.3333, 0.1667, 0.4233], ["C", 0.5, 0.5, 0.4233], ["C", 0.6667, 0.8333, 0.4233], ["C", 0.5, 1.0, 0.4233], ["C", 0.6667, 0.3333, 0.4233], ["C", 0.8333, 0.6667, 0.4233], ["C", 0.8333, 0.1667, 0.4233], ["Si", 1.0, 0.5, 0.3816], ["Si", 0.1667, 0.8333, 0.3816], ["Si", 0.0, 0.0, 0.3816], ["Si", 0.1667, 0.3333, 0.3816], ["Si", 0.3333, 0.6667, 0.3816], ["Si", 0.3333, 0.1667, 0.3816], ["Si", 0.5, 0.5, 0.3816], ["Si", 0.6667, 0.8333, 0.3816], ["Si", 0.5, 1.0, 0.3816], ["Si", 0.6667, 0.3333, 0.3816], ["Si", 0.8333, 0.6667, 0.3816], ["Si", 0.8333, 0.1667, 0.3816], ["C", 0.1667, 0.6667, 0.3677], ["C", 0.3333, 0.0, 0.3677], ["C", 0.1667, 0.1667, 0.3677], ["C", 0.3333, 0.5, 0.3677], ["C", 0.5, 0.8333, 0.3677], ["C", 0.5, 0.3333, 0.3677], ["C", 0.6667, 0.6667, 0.3677], ["C", 0.8333, 0.0, 0.3677], ["C", 0.6667, 0.1667, 0.3677], ["C", 0.8333, 0.5, 0.3677], ["C", 0.0, 0.8333, 0.3677], ["C", 0.0, 0.3333, 0.3677], ["H", 0.1667, 0.6667, 0.3442], ["H", 0.3333, 0.0, 0.3442], ["H", 0.1667, 0.1667, 0.3442], ["H", 0.3333, 0.5, 0.3442], ["H", 0.5, 0.8333, 0.3442], ["H", 0.5, 0.3333, 0.3442], ["H", 0.6667, 0.6667, 0.3442], ["H", 0.8333, 0.0, 0.3442], ["H", 0.6667, 0.1667, 0.3442], ["H", 0.8333, 0.5, 0.3442], ["H", 0.0, 0.8333, 0.3442], ["H", 0.0, 0.3333, 0.3442], ["Si", 0.9959, 0.4986, 0.0], ["Si", 0.1663, 0.8384, 0.0004], ["Si", 0.9995, 0.0004, 0.0007], ["Si", 0.1657, 0.3351, 0.0004], ["Si", 0.3288, 0.6638, 0.9991], ["Si", 0.3341, 0.1662, 0.9993], ["Si", 0.4977, 0.498, 0.0], ["Si", 0.6728, 0.8359, 0.0005], ["Si", 0.4959, 0.9983, 0.9982], ["Si", 0.6636, 0.3352, 0.9988], ["Si", 0.834, 0.6671, 0.0], ["Si", 0.8345, 0.168, 1.0], ["C", 0.1634, 0.6674, 0.0129], ["C", 0.3341, 0.0015, 0.0141], ["C", 0.1677, 0.1681, 0.013], ["C", 0.332, 0.4999, 0.0138], ["C", 0.5006, 0.8328, 0.0125], ["C", 0.4981, 0.3324, 0.0141], ["C", 0.6657, 0.6661, 0.0134], ["C", 0.8344, 0.0027, 0.0145], ["C", 0.6651, 0.1666, 0.0119], ["C", 0.8311, 0.4988, 0.0137], ["C", 0.9992, 0.8345, 0.0144], ["C", 0.9991, 0.3342, 0.0143], ["Si", 0.1659, 0.6667, 0.055], ["Si", 0.3339, 0.0006, 0.0554], ["Si", 0.1673, 0.1671, 0.0551], ["Si", 0.3332, 0.5, 0.0553], ["Si", 0.5001, 0.8334, 0.0547], ["Si", 0.4996, 0.3329, 0.0553], ["Si", 0.6663, 0.6664, 0.0553], ["Si", 0.8334, 0.0006, 0.0557], ["Si", 0.6661, 0.1666, 0.0546], ["Si", 0.8328, 0.4995, 0.0552], ["Si", 0.9999, 0.8335, 0.0556], ["Si", 0.9997, 0.3335, 0.0556], ["C", 0.1667, 0.5, 0.0692], ["C", 0.3333, 0.8333, 0.0692], ["C", 0.1667, 1.0, 0.0692], ["C", 0.3333, 0.3333, 0.0692], ["C", 0.5, 0.6667, 0.0692], ["C", 0.5, 0.1667, 0.0692], ["C", 0.6667, 0.5, 0.0692], ["C", 0.8333, 0.8333, 0.0692], ["C", 0.6667, 1.0, 0.0692], ["C", 0.8333, 0.3333, 0.0692], ["C", 0.0, 0.6667, 0.0692], ["C", 0.0, 0.1667, 0.0692], ["Si", 0.1667, 0.5, 0.1109], ["Si", 0.3333, 0.8333, 0.1109], ["Si", 0.1667, 1.0, 0.1109], ["Si", 0.3333, 0.3333, 0.1109], ["Si", 0.5, 0.6667, 0.1109], ["Si", 0.5, 0.1667, 0.1109], ["Si", 0.6667, 0.5, 0.1109], ["Si", 0.8333, 0.8333, 0.1109], ["Si", 0.6667, 1.0, 0.1109], ["Si", 0.8333, 0.3333, 0.1109], ["Si", 0.0, 0.6667, 0.1109], ["Si", 0.0, 0.1667, 0.1109], ["C", 0.1667, 0.6667, 0.1248], ["C", 0.3333, 0.0, 0.1248], ["C", 0.1667, 0.1667, 0.1248], ["C", 0.3333, 0.5, 0.1248], ["C", 0.5, 0.8333, 0.1248], ["C", 0.5, 0.3333, 0.1248], ["C", 0.6667, 0.6667, 0.1248], ["C", 0.8333, 0.0, 0.1248], ["C", 0.6667, 0.1667, 0.1248], ["C", 0.8333, 0.5, 0.1248], ["C", 0.0, 0.8333, 0.1248], ["C", 0.0, 0.3333, 0.1248], ["Si", 0.1667, 0.6667, 0.1663], ["Si", 0.3333, 0.0, 0.1663], ["Si", 0.1667, 0.1667, 0.1663], ["Si", 0.3333, 0.5, 0.1663], ["Si", 0.5, 0.8333, 0.1663], ["Si", 0.5, 0.3333, 0.1663], ["Si", 0.6667, 0.6667, 0.1663], ["Si", 0.8333, 0.0, 0.1663], ["Si", 0.6667, 0.1667, 0.1663], ["Si", 0.8333, 0.5, 0.1663], ["Si", 0.0, 0.8333, 0.1663], ["Si", 0.0, 0.3333, 0.1663], ["C", 1.0, 0.5, 0.18], ["C", 0.1667, 0.8333, 0.18], ["C", 0.0, 0.0, 0.18], ["C", 0.1667, 0.3333, 0.18], ["C", 0.3333, 0.6667, 0.18], ["C", 0.3333, 0.1667, 0.18], ["C", 0.5, 0.5, 0.18], ["C", 0.6667, 0.8333, 0.18], ["C", 0.5, 1.0, 0.18], ["C", 0.6667, 0.3333, 0.18], ["C", 0.8333, 0.6667, 0.18], ["C", 0.8333, 0.1667, 0.18], ["Si", 1.0, 0.5, 0.2217], ["Si", 0.1667, 0.8333, 0.2217], ["Si", 0.0, 0.0, 0.2217], ["Si", 0.1667, 0.3333, 0.2217], ["Si", 0.3333, 0.6667, 0.2217], ["Si", 0.3333, 0.1667, 0.2217], ["Si", 0.5, 0.5, 0.2217], ["Si", 0.6667, 0.8333, 0.2217], ["Si", 0.5, 1.0, 0.2217], ["Si", 0.6667, 0.3333, 0.2217], ["Si", 0.8333, 0.6667, 0.2217], ["Si", 0.8333, 0.1667, 0.2217], ["C", 0.1667, 0.6667, 0.2356], ["C", 0.3333, 0.0, 0.2356], ["C", 0.1667, 0.1667, 0.2356], ["C", 0.3333, 0.5, 0.2356], ["C", 0.5, 0.8333, 0.2356], ["C", 0.5, 0.3333, 0.2356], ["C", 0.6667, 0.6667, 0.2356], ["C", 0.8333, 0.0, 0.2356], ["C", 0.6667, 0.1667, 0.2356], ["C", 0.8333, 0.5, 0.2356], ["C", 0.0, 0.8333, 0.2356], ["C", 0.0, 0.3333, 0.2356], ["H", 0.1667, 0.6667, 0.2592], ["H", 0.3333, 0.0, 0.2592], ["H", 0.1667, 0.1667, 0.2592], ["H", 0.3333, 0.5, 0.2592], ["H", 0.5, 0.8333, 0.2592], ["H", 0.5, 0.3333, 0.2592], ["H", 0.6667, 0.6667, 0.2592], ["H", 0.8333, 0.0, 0.2592], ["H", 0.6667, 0.1667, 0.2592], ["H", 0.8333, 0.5, 0.2592], ["H", 0.0, 0.8333, 0.2592], ["H", 0.0, 0.3333, 0.2592], ["O", 0.8862, 0.3166, 0.7508], ["O", 0.3225, 0.6563, 0.9638], ["O", 0.2486, 0.6489, 0.6933], ["Ta", 0.6729, 0.2167, 0.6708], ["O", 0.486, 0.0651, 0.7443], ["O", 0.6559, 0.3312, 0.6385], ["O", 0.9258, 0.6548, 0.7324], ["O", 0.1733, 0.8643, 0.9649], ["O", 0.2316, 0.1426, 0.6939], ["O", 0.837, 0.2969, 0.9107], ["O", 0.9403, 0.0778, 0.7702], ["Ta", 0.9204, 0.5218, 0.7596], ["O", 0.6378, 0.5309, 0.6975], ["O", 0.1753, 0.3539, 0.64], ["Ta", 0.9843, 0.0353, 0.814], ["O", 0.0623, 0.32, 0.8611], ["Dy", 0.9426, 0.8805, 0.7402], ["Dy", 0.6462, 0.7125, 0.7972], ["O", 0.309, 0.1507, 0.6396], ["O", 0.9028, 0.8463, 0.7973], ["O", 0.9136, 0.5441, 0.8698], ["O", 0.3917, 0.8965, 0.9087], ["Dy", 0.8943, 0.6408, 0.923], ["O", 0.156, 0.219, 0.805], ["Ta", 0.1542, 0.9774, 0.6667], ["Ta", 0.9808, 0.2161, 0.7408], ["O", 0.9815, 0.8592, 0.689], ["O", 0.7619, 0.2329, 0.8546], ["O", 0.4746, 0.17, 0.9167], ["Ta", 0.2897, 0.9813, 0.9324], ["O", 0.9846, 0.4777, 0.9632], ["O", 0.6529, 0.495, 0.9107], ["Ta", 0.6555, 0.0459, 0.8243], ["O", 0.4172, 0.6677, 0.8961], ["O", 0.1506, 0.3414, 0.964], ["Ta", 0.5662, 0.637, 0.718], ["O", 0.0758, 0.3771, 0.6985], ["O", 0.4123, 0.2576, 0.7456], ["Ta", 0.9306, 0.3738, 0.8734], ["O", 0.6537, 0.1681, 0.7949], ["Dy", 0.501, 0.8061, 0.9386], ["O", 0.5135, 0.2069, 0.691], ["Ta", 0.8605, 0.9722, 0.9331], ["O", 0.5197, 0.9889, 0.853], ["O", 0.5923, 0.8753, 0.8038], ["O", 0.8397, 0.0516, 0.8322], ["Dy", 0.9304, 0.7073, 0.8372], ["O", 0.4494, 0.2318, 0.8037], ["O", 0.1617, 0.8444, 0.6386], ["O", 0.3194, 0.6569, 0.6397], ["O", 0.8622, 0.8288, 0.9113], ["O", 0.8225, 0.1731, 0.6411], ["Dy", 0.1746, 0.2049, 0.8838], ["O", 0.4901, 0.4807, 0.9641], ["O", 0.705, 0.7174, 0.7492], ["Ta", 0.5535, 0.2315, 0.7687], ["O", 0.6475, 0.8443, 0.6394], ["O", 0.4238, 0.6525, 0.7451], ["O", 0.0011, 0.1661, 0.9169], ["O", 0.6589, 0.0485, 0.6878], ["Ta", 0.5052, 0.3503, 0.9357], ["Dy", 0.6127, 0.103, 0.8945], ["Ta", 0.3327, 0.0779, 0.723], ["O", 0.4437, 0.5075, 0.7939], ["O", 0.0093, 0.0066, 0.64], ["O", 0.9894, 0.9986, 0.965], ["O", 0.0619, 0.9875, 0.8456], ["O", 0.1215, 0.5757, 0.7514], ["O", 0.1724, 0.9719, 0.746], ["Dy", 0.4516, 0.8508, 0.6722], ["O", 0.8531, 0.1751, 0.9634], ["Dy", 0.4297, 0.3477, 0.6731], ["Dy", 0.8556, 0.5986, 0.6819], ["O", 0.617, 0.7922, 0.6948], ["O", 0.1766, 0.3444, 0.7481], ["Ta", 0.1558, 0.4901, 0.6641], ["O", 0.7062, 0.4115, 0.7592], ["O", 0.016, 0.5059, 0.6412], ["O", 0.4776, 0.9838, 0.9623], ["O", 0.6997, 0.6487, 0.8414], ["Dy", 0.8183, 0.9869, 0.6696], ["Ta", 0.0056, 0.3378, 0.9394], ["O", 0.6995, 0.9734, 0.9136], ["O", 0.1876, 0.0369, 0.9094], ["Ta", 0.3532, 0.3332, 0.8116], ["O", 0.2001, 0.6955, 0.8556], ["O", 0.3706, 0.488, 0.7005], ["O", 0.8414, 0.6684, 0.965], ["O", 0.2868, 0.9343, 0.6901], ["O", 0.9266, 0.0653, 0.7133], ["O", 0.1298, 0.7631, 0.9129], ["O", 0.8166, 0.3773, 0.6891], ["O", 0.3673, 0.3653, 0.8517], ["O", 0.4904, 0.4946, 0.6382], ["Ta", 0.2426, 0.5323, 0.7289], ["Ta", 0.2428, 0.692, 0.8928], ["O", 0.1049, 0.4884, 0.9078], ["O", 0.8365, 0.6671, 0.6395], ["O", 0.6963, 0.8509, 0.964], ["O", 0.9356, 0.5937, 0.7969], ["O", 0.3676, 0.3609, 0.9094], ["Dy", 0.5288, 0.5523, 0.8792], ["O", 0.6498, 0.3427, 0.963], ["O", 0.5037, 0.0192, 0.6393], ["O", 0.3419, 0.1636, 0.9626]]}, "structure_after_r2scan": {"lattice_angstrom": [[9.228, 5.328, 0.0], [-9.228, 5.328, 0.0], [0.0, 0.0, 45.421]], "sites_fractional": [["Si", 0.9998, 0.501, 0.6035], ["Si", 0.1657, 0.8335, 0.6021], ["Si", 0.0022, 1.0, 0.6036], ["Si", 0.1687, 0.3348, 0.6022], ["Si", 0.3315, 0.6643, 0.6023], ["Si", 0.3309, 0.1635, 0.6033], ["Si", 0.4989, 0.4998, 0.6037], ["Si", 0.6613, 0.8319, 0.604], ["Si", 0.5006, 0.0029, 0.6038], ["Si", 0.6634, 0.3322, 0.6033], ["Si", 0.8317, 0.6675, 0.6044], ["Si", 0.8313, 0.1666, 0.6045], ["C", 0.1649, 0.6659, 0.5896], ["C", 0.3332, 0.9996, 0.5893], ["C", 0.1663, 0.1674, 0.5897], ["C", 0.333, 0.5001, 0.5888], ["C", 0.4965, 0.8335, 0.5897], ["C", 0.4977, 0.3315, 0.5897], ["C", 0.6655, 0.6674, 0.59], ["C", 0.8334, 1.0, 0.591], ["C", 0.6672, 0.1676, 0.5896], ["C", 0.8326, 0.4995, 0.5906], ["C", 0.9991, 0.8334, 0.5894], ["C", 0.9993, 0.3335, 0.5905], ["Si", 0.1661, 0.6664, 0.5478], ["Si", 0.3337, 0.0001, 0.5479], ["Si", 0.1667, 0.1668, 0.5479], ["Si", 0.3336, 0.5001, 0.5476], ["Si", 0.4992, 0.8332, 0.5481], ["Si", 0.4994, 0.3326, 0.5481], ["Si", 0.6666, 0.6669, 0.5484], ["Si", 0.8334, 0.9998, 0.5486], ["Si", 0.6667, 0.1667, 0.5481], ["Si", 0.8333, 0.4998, 0.5484], ["Si", 0.9994, 0.8334, 0.548], ["Si", 0.9994, 0.3333, 0.5482], ["C", 0.1667, 0.5, 0.5342], ["C", 0.3333, 0.8333, 0.5342], ["C", 0.1667, 1.0, 0.5342], ["C", 0.3333, 0.3333, 0.5342], ["C", 0.5, 0.6667, 0.5342], ["C", 0.5, 0.1667, 0.5342], ["C", 0.6667, 0.5, 0.5342], ["C", 0.8333, 0.8333, 0.5342], ["C", 0.6667, 1.0, 0.5342], ["C", 0.8333, 0.3333, 0.5342], ["C", 0.0, 0.6667, 0.5342], ["C", 0.0, 0.1667, 0.5342], ["Si", 0.1667, 0.5, 0.4925], ["Si", 0.3333, 0.8333, 0.4925], ["Si", 0.1667, 1.0, 0.4925], ["Si", 0.3333, 0.3333, 0.4925], ["Si", 0.5, 0.6667, 0.4925], ["Si", 0.5, 0.1667, 0.4925], ["Si", 0.6667, 0.5, 0.4925], ["Si", 0.8333, 0.8333, 0.4925], ["Si", 0.6667, 1.0, 0.4925], ["Si", 0.8333, 0.3333, 0.4925], ["Si", 0.0, 0.6667, 0.4925], ["Si", 0.0, 0.1667, 0.4925], ["C", 0.1667, 0.6667, 0.4786], ["C", 0.3333, 0.0, 0.4786], ["C", 0.1667, 0.1667, 0.4786], ["C", 0.3333, 0.5, 0.4786], ["C", 0.5, 0.8333, 0.4786], ["C", 0.5, 0.3333, 0.4786], ["C", 0.6667, 0.6667, 0.4786], ["C", 0.8333, 0.0, 0.4786], ["C", 0.6667, 0.1667, 0.4786], ["C", 0.8333, 0.5, 0.4786], ["C", 0.0, 0.8333, 0.4786], ["C", 0.0, 0.3333, 0.4786], ["Si", 0.1667, 0.6667, 0.437], ["Si", 0.3333, 0.0, 0.437], ["Si", 0.1667, 0.1667, 0.437], ["Si", 0.3333, 0.5, 0.437], ["Si", 0.5, 0.8333, 0.437], ["Si", 0.5, 0.3333, 0.437], ["Si", 0.6667, 0.6667, 0.437], ["Si", 0.8333, 0.0, 0.437], ["Si", 0.6667, 0.1667, 0.437], ["Si", 0.8333, 0.5, 0.437], ["Si", 0.0, 0.8333, 0.437], ["Si", 0.0, 0.3333, 0.437], ["C", 1.0, 0.5, 0.4233], ["C", 0.1667, 0.8333, 0.4233], ["C", 0.0, 0.0, 0.4233], ["C", 0.1667, 0.3333, 0.4233], ["C", 0.3333, 0.6667, 0.4233], ["C", 0.3333, 0.1667, 0.4233], ["C", 0.5, 0.5, 0.4233], ["C", 0.6667, 0.8333, 0.4233], ["C", 0.5, 1.0, 0.4233], ["C", 0.6667, 0.3333, 0.4233], ["C", 0.8333, 0.6667, 0.4233], ["C", 0.8333, 0.1667, 0.4233], ["Si", 1.0, 0.5, 0.3816], ["Si", 0.1667, 0.8333, 0.3816], ["Si", 0.0, 0.0, 0.3816], ["Si", 0.1667, 0.3333, 0.3816], ["Si", 0.3333, 0.6667, 0.3816], ["Si", 0.3333, 0.1667, 0.3816], ["Si", 0.5, 0.5, 0.3816], ["Si", 0.6667, 0.8333, 0.3816], ["Si", 0.5, 1.0, 0.3816], ["Si", 0.6667, 0.3333, 0.3816], ["Si", 0.8333, 0.6667, 0.3816], ["Si", 0.8333, 0.1667, 0.3816], ["C", 0.1667, 0.6667, 0.3677], ["C", 0.3333, 0.0, 0.3677], ["C", 0.1667, 0.1667, 0.3677], ["C", 0.3333, 0.5, 0.3677], ["C", 0.5, 0.8333, 0.3677], ["C", 0.5, 0.3333, 0.3677], ["C", 0.6667, 0.6667, 0.3677], ["C", 0.8333, 0.0, 0.3677], ["C", 0.6667, 0.1667, 0.3677], ["C", 0.8333, 0.5, 0.3677], ["C", 0.0, 0.8333, 0.3677], ["C", 0.0, 0.3333, 0.3677], ["H", 0.1667, 0.6667, 0.3442], ["H", 0.3333, 0.0, 0.3442], ["H", 0.1667, 0.1667, 0.3442], ["H", 0.3333, 0.5, 0.3442], ["H", 0.5, 0.8333, 0.3442], ["H", 0.5, 0.3333, 0.3442], ["H", 0.6667, 0.6667, 0.3442], ["H", 0.8333, 0.0, 0.3442], ["H", 0.6667, 0.1667, 0.3442], ["H", 0.8333, 0.5, 0.3442], ["H", 0.0, 0.8333, 0.3442], ["H", 0.0, 0.3333, 0.3442], ["Si", 0.9978, 0.4984, 0.0003], ["Si", 0.1679, 0.8381, 0.0003], ["Si", 0.0009, 0.9997, 0.0011], ["Si", 0.1678, 0.3348, 0.0007], ["Si", 0.331, 0.6635, 0.9991], ["Si", 0.336, 0.1656, 0.9993], ["Si", 0.4994, 0.4971, 0.0002], ["Si", 0.6743, 0.8355, 0.0005], ["Si", 0.497, 0.997, 0.9982], ["Si", 0.666, 0.3347, 0.9993], ["Si", 0.8361, 0.6664, 0.9999], ["Si", 0.8362, 0.1672, 0.0001], ["C", 0.1654, 0.6674, 0.0127], ["C", 0.3355, 0.0009, 0.0141], ["C", 0.1693, 0.1676, 0.013], ["C", 0.3341, 0.4996, 0.0138], ["C", 0.5021, 0.8324, 0.0124], ["C", 0.4998, 0.3318, 0.0141], ["C", 0.6675, 0.6657, 0.0132], ["C", 0.8357, 0.0021, 0.0146], ["C", 0.6665, 0.1656, 0.0118], ["C", 0.833, 0.4985, 0.0138], ["C", 0.0007, 0.8338, 0.0144], ["C", 0.0007, 0.3338, 0.0144], ["Si", 0.1661, 0.6668, 0.0549], ["Si", 0.3341, 0.0005, 0.0553], ["Si", 0.1676, 0.1669, 0.0552], ["Si", 0.3335, 0.4999, 0.0553], ["Si", 0.5004, 0.8332, 0.0547], ["Si", 0.4998, 0.3327, 0.0554], ["Si", 0.6666, 0.6663, 0.0551], ["Si", 0.8335, 0.0004, 0.0557], ["Si", 0.6663, 0.1663, 0.0546], ["Si", 0.8331, 0.4995, 0.0553], ["Si", 0.0001, 0.8332, 0.0555], ["Si", 0.9999, 0.3333, 0.0556], ["C", 0.1667, 0.5, 0.0692], ["C", 0.3333, 0.8333, 0.0692], ["C", 0.1667, 1.0, 0.0692], ["C", 0.3333, 0.3333, 0.0692], ["C", 0.5, 0.6667, 0.0692], ["C", 0.5, 0.1667, 0.0692], ["C", 0.6667, 0.5, 0.0692], ["C", 0.8333, 0.8333, 0.0692], ["C", 0.6667, 1.0, 0.0692], ["C", 0.8333, 0.3333, 0.0692], ["C", 0.0, 0.6667, 0.0692], ["C", 0.0, 0.1667, 0.0692], ["Si", 0.1667, 0.5, 0.1109], ["Si", 0.3333, 0.8333, 0.1109], ["Si", 0.1667, 1.0, 0.1109], ["Si", 0.3333, 0.3333, 0.1109], ["Si", 0.5, 0.6667, 0.1109], ["Si", 0.5, 0.1667, 0.1109], ["Si", 0.6667, 0.5, 0.1109], ["Si", 0.8333, 0.8333, 0.1109], ["Si", 0.6667, 1.0, 0.1109], ["Si", 0.8333, 0.3333, 0.1109], ["Si", 0.0, 0.6667, 0.1109], ["Si", 0.0, 0.1667, 0.1109], ["C", 0.1667, 0.6667, 0.1248], ["C", 0.3333, 0.0, 0.1248], ["C", 0.1667, 0.1667, 0.1248], ["C", 0.3333, 0.5, 0.1248], ["C", 0.5, 0.8333, 0.1248], ["C", 0.5, 0.3333, 0.1248], ["C", 0.6667, 0.6667, 0.1248], ["C", 0.8333, 0.0, 0.1248], ["C", 0.6667, 0.1667, 0.1248], ["C", 0.8333, 0.5, 0.1248], ["C", 0.0, 0.8333, 0.1248], ["C", 0.0, 0.3333, 0.1248], ["Si", 0.1667, 0.6667, 0.1663], ["Si", 0.3333, 0.0, 0.1663], ["Si", 0.1667, 0.1667, 0.1663], ["Si", 0.3333, 0.5, 0.1663], ["Si", 0.5, 0.8333, 0.1663], ["Si", 0.5, 0.3333, 0.1663], ["Si", 0.6667, 0.6667, 0.1663], ["Si", 0.8333, 0.0, 0.1663], ["Si", 0.6667, 0.1667, 0.1663], ["Si", 0.8333, 0.5, 0.1663], ["Si", 0.0, 0.8333, 0.1663], ["Si", 0.0, 0.3333, 0.1663], ["C", 1.0, 0.5, 0.18], ["C", 0.1667, 0.8333, 0.18], ["C", 0.0, 0.0, 0.18], ["C", 0.1667, 0.3333, 0.18], ["C", 0.3333, 0.6667, 0.18], ["C", 0.3333, 0.1667, 0.18], ["C", 0.5, 0.5, 0.18], ["C", 0.6667, 0.8333, 0.18], ["C", 0.5, 1.0, 0.18], ["C", 0.6667, 0.3333, 0.18], ["C", 0.8333, 0.6667, 0.18], ["C", 0.8333, 0.1667, 0.18], ["Si", 1.0, 0.5, 0.2217], ["Si", 0.1667, 0.8333, 0.2217], ["Si", 0.0, 0.0, 0.2217], ["Si", 0.1667, 0.3333, 0.2217], ["Si", 0.3333, 0.6667, 0.2217], ["Si", 0.3333, 0.1667, 0.2217], ["Si", 0.5, 0.5, 0.2217], ["Si", 0.6667, 0.8333, 0.2217], ["Si", 0.5, 1.0, 0.2217], ["Si", 0.6667, 0.3333, 0.2217], ["Si", 0.8333, 0.6667, 0.2217], ["Si", 0.8333, 0.1667, 0.2217], ["C", 0.1667, 0.6667, 0.2356], ["C", 0.3333, 0.0, 0.2356], ["C", 0.1667, 0.1667, 0.2356], ["C", 0.3333, 0.5, 0.2356], ["C", 0.5, 0.8333, 0.2356], ["C", 0.5, 0.3333, 0.2356], ["C", 0.6667, 0.6667, 0.2356], ["C", 0.8333, 0.0, 0.2356], ["C", 0.6667, 0.1667, 0.2356], ["C", 0.8333, 0.5, 0.2356], ["C", 0.0, 0.8333, 0.2356], ["C", 0.0, 0.3333, 0.2356], ["H", 0.1667, 0.6667, 0.2592], ["H", 0.3333, 0.0, 0.2592], ["H", 0.1667, 0.1667, 0.2592], ["H", 0.3333, 0.5, 0.2592], ["H", 0.5, 0.8333, 0.2592], ["H", 0.5, 0.3333, 0.2592], ["H", 0.6667, 0.6667, 0.2592], ["H", 0.8333, 0.0, 0.2592], ["H", 0.6667, 0.1667, 0.2592], ["H", 0.8333, 0.5, 0.2592], ["H", 0.0, 0.8333, 0.2592], ["H", 0.0, 0.3333, 0.2592], ["O", 0.9059, 0.2992, 0.7506], ["O", 0.3267, 0.6565, 0.9637], ["O", 0.2722, 0.6354, 0.6932], ["Ta", 0.6847, 0.2056, 0.6705], ["O", 0.5008, 0.0454, 0.7436], ["O", 0.6552, 0.3256, 0.6397], ["O", 0.9425, 0.6378, 0.7305], ["O", 0.1763, 0.8647, 0.9646], ["O", 0.252, 0.1369, 0.6951], ["O", 0.8449, 0.2911, 0.9099], ["O", 0.9656, 0.0633, 0.7697], ["Ta", 0.9389, 0.5049, 0.7576], ["O", 0.6613, 0.5226, 0.6956], ["O", 0.173, 0.3484, 0.6393], ["Ta", 0.9995, 0.0054, 0.8128], ["O", 0.0823, 0.3256, 0.8618], ["Dy", 0.9571, 0.8632, 0.7391], ["Dy", 0.6593, 0.6858, 0.796], ["O", 0.3151, 0.1465, 0.6396], ["O", 0.9124, 0.8204, 0.7941], ["O", 0.9154, 0.5335, 0.871], ["O", 0.3989, 0.8961, 0.9078], ["Dy", 0.9016, 0.6459, 0.9226], ["O", 0.1825, 0.1798, 0.8069], ["Ta", 0.1688, 0.9741, 0.6668], ["Ta", 0.0013, 0.2007, 0.7403], ["O", 0.9964, 0.8493, 0.6887], ["O", 0.7786, 0.222, 0.8537], ["O", 0.4835, 0.1703, 0.9166], ["Ta", 0.2976, 0.9795, 0.9326], ["O", 0.987, 0.4767, 0.9634], ["O", 0.6604, 0.4947, 0.9109], ["Ta", 0.6822, 0.028, 0.8252], ["O", 0.4224, 0.6646, 0.8953], ["O", 0.1551, 0.3415, 0.9643], ["Ta", 0.5867, 0.6244, 0.7169], ["O", 0.0962, 0.3683, 0.6981], ["O", 0.4228, 0.232, 0.7503], ["Ta", 0.9411, 0.3689, 0.8732], ["O", 0.6746, 0.1388, 0.794], ["Dy", 0.5041, 0.8034, 0.9381], ["O", 0.5294, 0.1968, 0.6924], ["Ta", 0.8654, 0.9747, 0.9334], ["O", 0.543, 0.9721, 0.8532], ["O", 0.6177, 0.8536, 0.8061], ["O", 0.8716, 0.0435, 0.8331], ["Dy", 0.948, 0.6887, 0.8355], ["O", 0.4925, 0.2252, 0.8066], ["O", 0.1664, 0.8387, 0.6383], ["O", 0.3182, 0.6511, 0.6391], ["O", 0.8674, 0.8307, 0.9119], ["O", 0.8262, 0.1671, 0.6409], ["Dy", 0.1898, 0.2134, 0.8854], ["O", 0.494, 0.4788, 0.9642], ["O", 0.7228, 0.6977, 0.7482], ["Ta", 0.5761, 0.2098, 0.7692], ["O", 0.6472, 0.8399, 0.6394], ["O", 0.446, 0.6419, 0.7447], ["O", 0.0088, 0.1663, 0.9173], ["O", 0.6708, 0.0378, 0.6877], ["Ta", 0.5132, 0.3495, 0.9364], ["Dy", 0.6203, 0.1012, 0.8936], ["Ta", 0.3479, 0.064, 0.7238], ["O", 0.4555, 0.4822, 0.7937], ["O", 0.0173, 0.003, 0.6403], ["O", 0.9919, 0.9976, 0.9653], ["O", 0.0604, 0.9328, 0.843], ["O", 0.1408, 0.5603, 0.7504], ["O", 0.1864, 0.9503, 0.7458], ["Dy", 0.467, 0.8397, 0.6712], ["O", 0.8569, 0.1735, 0.9634], ["Dy", 0.453, 0.339, 0.6719], ["Dy", 0.8766, 0.5914, 0.6794], ["O", 0.6361, 0.7821, 0.6943], ["O", 0.1961, 0.3306, 0.7481], ["Ta", 0.1588, 0.4838, 0.6634], ["O", 0.7236, 0.3889, 0.7579], ["O", 0.0172, 0.5067, 0.6417], ["O", 0.4773, 0.98, 0.962], ["O", 0.7125, 0.6318, 0.8404], ["Dy", 0.8275, 0.9746, 0.6692], ["Ta", 0.0104, 0.3386, 0.9401], ["O", 0.7047, 0.9757, 0.914], ["O", 0.1976, 0.0381, 0.9094], ["Ta", 0.3792, 0.3104, 0.8121], ["O", 0.1957, 0.6855, 0.8552], ["O", 0.3943, 0.4682, 0.7025], ["O", 0.8455, 0.6657, 0.9648], ["O", 0.2981, 0.9246, 0.6893], ["O", 0.9404, 0.0497, 0.7126], ["O", 0.14, 0.7618, 0.913], ["O", 0.8328, 0.366, 0.6881], ["O", 0.3877, 0.3517, 0.852], ["O", 0.4876, 0.4903, 0.6387], ["Ta", 0.2651, 0.5179, 0.7286], ["Ta", 0.2488, 0.689, 0.8922], ["O", 0.1115, 0.4876, 0.9082], ["O", 0.8366, 0.6675, 0.6396], ["O", 0.6982, 0.8513, 0.9639], ["O", 0.9521, 0.5722, 0.795], ["O", 0.3771, 0.3653, 0.9097], ["Dy", 0.5406, 0.5489, 0.8782], ["O", 0.6549, 0.3419, 0.9634], ["O", 0.5096, 0.0142, 0.6398], ["O", 0.3482, 0.1644, 0.9625]]}, "definitions": "The barrier for holes is the channel's valence edge less the insulator's, and that for electrons is the insulator's conduction edge less the channel's. By our own rule, the glass's valence edge passes over one filled level for every 20 anions, which in oxides usually puts it 0.2 to 0.7 eV under the highest, and with nitrogen can put it further. Its conduction edge passes over up to as many empty levels that are spread over fewer than ten atoms.", "run_times": ["r²SCAN and HSE06 on the channel's crystal in our DFT code (8 atoms): 8 s on 16 vCPUs (Intel Xeon).", "melt, quench and vibrations of the glass with PET-MAD, 6 runs (93 atoms): 1,343 to 2,155 s each on 4 vCPUs (AMD EPYC).", "r²SCAN relaxation of the glass in our DFT code, 6 runs (93 atoms): 147 to 464 s each on 16 vCPUs (AMD EPYC, Intel Xeon).", "levels of the glass in our DFT code, once with HSE06 and twice with dielectric-dependent PBE0, 6 runs (93 atoms): 203 to 456 s each on 16 vCPUs (AMD EPYC, Intel Xeon).", "melt and quench of the insulator on the channel with PET-MAD, 10 runs (273 atoms): 717 to 4,980 s each on 16 vCPUs (AMD EPYC, Intel Xeon).", "r²SCAN relaxation of the stack in our DFT code, 10 runs (369 atoms): 202 to 320 s each on 16 vCPUs (AMD EPYC)."]}